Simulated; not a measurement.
{"material": "amorphous Hf₀.₈Ca₀.₂O₁.₈ on 4H-SiC", "family": "amorphous insulators on GaN and silicon carbide", "design": {"channel": "4H-SiC", "host": "Hf", "guest": "Ca", "share": 0.2, "nitrogen": 0}, "what": "one cell of amorphous Hf₀.₈Ca₀.₂O₁.₈", "formula": "Ca7Hf28O63", "method": "Quenched from the melt with the learned potential PET-MAD, which also gave the vibrations, and relaxed with its cell in r²SCAN (our DFT code). The gap with vibrations is from one snapshot, so its difference from the gap at rest is noisy. A gap is at Γ. It passes over one filled level for every 20 anions, and up to as many empty ones that are spread over fewer than ten atoms. The optical permittivity is from r²SCAN in VASP.", "check_against_measurements": {"summary": "Barriers for holes were compared with 18 photoemission values from three groups, mostly of simple oxides on GaN. A change of insulator within one group's values was 0.63 eV off, against 1.03 eV for predicting no change, but among the metal oxides alone it was hardly better than predicting no change. Barriers for electrons failed the same check (1.6 eV off, no better than no change), and oxynitrides, the interface's own dipole and the other properties are unchecked.", "properties": {"barrier for holes": {"bar": "missed, with an error in a change of 0.63 eV, where 0.5 was allowed and predicting no change gives 1.03", "least_change_taken_as_resolved": "0.65 eV"}}, "failed": {"barrier for electrons": "an error in a change of 1.63 eV, against a bar of 0.50 and 1.60 for predicting no change"}}, "known_limit": "Against 12 measured cases on GaN and SiC, ten of this method's conduction edges were within about 0.8 eV, as often high as low. MgO's was about 3 eV too low, and that of an oxide of Al and Ti 1.5 eV too high. So a change in the barrier for electrons between insulators was no better than predicting none.", "caveats": ["By our own rule, a cell is partly crystallised if its cations' strongest Bragg peak is over half a perfect crystal's. Glassy ones have 0.15 to 0.4 of it, and some lie between.", "The hybrid's gaps of these glasses can miss those of real films by about 2 eV either way. Silica's is 9.9 eV against a measured 8.9 (Afanas'ev and Stesmans, 2000), and MgO's barriers on GaN are 2.3 eV for holes and 0.1 for electrons, against a measured 1.2 and 2.8 (Supardan and colleagues, 2019)."], "quench_ps": 14.1, "partly_crystallised": false, "density_g_cm3": 7.086, "optical_permittivity_zz": 3.532, "gap_ev": {"r2scan": 4.536, "hse06": 5.536, "dielectric_dependent_pbe0": 6.583, "dielectric_dependent_pbe0_with_vibrations": 6.267}, "cations": {"Ca": {"anions_around": 5.429, "median_bond_angstrom": 2.366}, "Hf": {"anions_around": 5.857, "median_bond_angstrom": 2.072}}, "largest_force_left_ev_angstrom": 0.034, "structure_from_learned_potential": {"lattice_angstrom": [[11.375, 0.0, 0.0], [0.0, 11.375, 0.0], [0.0, 0.0, 11.375]], "sites_fractional": [["O", 0.7659, 0.0452, 0.4847], ["O", 0.5973, 0.7554, 0.885], ["O", 0.583, 0.9278, 0.1272], ["O", 0.0674, 0.0636, 0.7295], ["Ca", 0.4733, 0.7847, 0.5609], ["Hf", 0.9205, 0.4962, 0.1005], ["O", 0.1937, 0.3043, 0.9544], ["Hf", 0.379, 0.5579, 0.1531], ["Hf", 0.8944, 0.7009, 0.3417], ["O", 0.6516, 0.8492, 0.6608], ["O", 0.2415, 0.7072, 0.8961], ["Hf", 0.9181, 0.1317, 0.0206], ["O", 0.8901, 0.5057, 0.9199], ["O", 0.5519, 0.3385, 0.2562], ["O", 0.8704, 0.771, 0.7348], ["Ca", 0.9368, 0.4338, 0.4945], ["O", 0.1391, 0.8683, 0.1112], ["O", 0.1972, 0.5228, 0.1324], ["Hf", 0.2712, 0.328, 0.6514], ["Hf", 0.1458, 0.0306, 0.1867], ["O", 0.2984, 0.4666, 0.7581], ["O", 0.2483, 0.1772, 0.1629], ["Hf", 0.1638, 0.157, 0.8498], ["O", 0.4662, 0.0107, 0.5455], ["Hf", 0.4325, 0.7134, 0.8953], ["Hf", 0.9474, 0.6818, 0.8807], ["Hf", 0.4257, 0.2266, 0.1916], ["O", 0.0932, 0.0751, 0.0079], ["Ca", 0.9024, 0.1696, 0.6753], ["O", 0.521, 0.6824, 0.1788], ["O", 0.012, 0.6512, 0.0474], ["O", 0.0598, 0.5625, 0.7786], ["O", 0.5761, 0.624, 0.4605], ["Ca", 0.4383, 0.0468, 0.7526], ["Hf", 0.8596, 0.1382, 0.3508], ["Hf", 0.1244, 0.6916, 0.1859], ["Hf", 0.4308, 0.851, 0.1779], ["O", 0.9496, 0.2286, 0.8786], ["Hf", 0.7932, 0.888, 0.5669], ["O", 0.8371, 0.3127, 0.3227], ["O", 0.265, 0.0055, 0.8514], ["Hf", 0.5898, 0.109, 0.4468], ["Hf", 0.1753, 0.3452, 0.1231], ["Hf", 0.2475, 0.4914, 0.4189], ["Hf", 0.1348, 0.2263, 0.4336], ["O", 0.4523, 0.5602, 0.982], ["O", 0.0312, 0.8001, 0.3073], ["O", 0.6922, 0.1368, 0.2905], ["O", 0.3368, 0.2185, 0.7767], ["O", 0.9622, 0.633, 0.4848], ["O", 0.2645, 0.1671, 0.5318], ["O", 0.3018, 0.7176, 0.1643], ["O", 0.8067, 0.7523, 0.9525], ["O", 0.9756, 0.5669, 0.2521], ["O", 0.1499, 0.0635, 0.3626], ["Hf", 0.642, 0.0525, 0.0272], ["Ca", 0.5354, 0.4275, 0.4444], ["O", 0.2248, 0.6107, 0.5546], ["O", 0.3104, 0.9645, 0.2428], ["Hf", 0.2238, 0.6283, 0.73], ["O", 0.7577, 0.1989, 0.0701], ["O", 0.0432, 0.839, 0.8792], ["O", 0.1145, 0.2915, 0.7327], ["O", 0.5125, 0.1743, 0.0555], ["O", 0.2637, 0.8601, 0.4786], ["O", 0.1336, 0.3837, 0.526], ["O", 0.9744, 0.8761, 0.5365], ["O", 0.8855, 0.3757, 0.6733], ["O", 0.1346, 0.7786, 0.6688], ["O", 0.1822, 0.3463, 0.3115], ["O", 0.3858, 0.8552, 0.9963], ["O", 0.9627, 0.0937, 0.209], ["O", 0.6046, 0.2531, 0.5199], ["O", 0.7565, 0.6665, 0.2321], ["O", 0.6033, 0.0041, 0.8659], ["O", 0.8404, 0.9857, 0.7168], ["Hf", 0.9851, 0.3985, 0.805], ["Hf", 0.6174, 0.7207, 0.331], ["O", 0.9668, 0.2008, 0.4799], ["O", 0.3645, 0.4066, 0.5259], ["O", 0.4427, 0.1321, 0.3426], ["O", 0.363, 0.3743, 0.1133], ["Hf", 0.2049, 0.8716, 0.9472], ["O", 0.4972, 0.8504, 0.3513], ["Hf", 0.0112, 0.9006, 0.713], ["Hf", 0.7114, 0.3085, 0.1999], ["Hf", 0.3225, 0.0132, 0.4254], ["Ca", 0.6717, 0.6442, 0.0465], ["O", 0.3911, 0.511, 0.319], ["O", 0.7504, 0.4576, 0.117], ["O", 0.9975, 0.3409, 0.1027], ["O", 0.758, 0.801, 0.4158], ["Ca", 0.3788, 0.372, 0.9121], ["O", 0.1785, 0.6408, 0.3498], ["O", 0.8129, 0.0017, 0.9716], ["Hf", 0.1207, 0.7515, 0.4872], ["Hf", 0.7295, 0.8651, 0.8307], ["O", 0.3927, 0.7096, 0.7257]]}, "structure_after_r2scan": {"lattice_angstrom": [[11.445, -0.202, -0.054], [-0.202, 11.096, -0.003], [-0.054, -0.003, 11.604]], "sites_fractional": [["O", 0.7628, 0.0452, 0.4847], ["O", 0.5981, 0.759, 0.8898], ["O", 0.588, 0.9236, 0.1225], ["O", 0.0713, 0.0624, 0.729], ["Ca", 0.4727, 0.7866, 0.561], ["Hf", 0.9227, 0.4875, 0.096], ["O", 0.1918, 0.3089, 0.9553], ["Hf", 0.3776, 0.5588, 0.1564], ["Hf", 0.8942, 0.7015, 0.3381], ["O", 0.6551, 0.8419, 0.6601], ["O", 0.2435, 0.7077, 0.8955], ["Hf", 0.9203, 0.1323, 0.0217], ["O", 0.8942, 0.4951, 0.9195], ["O", 0.5515, 0.3439, 0.2525], ["O", 0.8717, 0.765, 0.7392], ["Ca", 0.9326, 0.4263, 0.4931], ["O", 0.1387, 0.8625, 0.1109], ["O", 0.1943, 0.5197, 0.1353], ["Hf", 0.2708, 0.329, 0.6511], ["Hf", 0.14, 0.0236, 0.1908], ["O", 0.3009, 0.4732, 0.7557], ["O", 0.2457, 0.1735, 0.1637], ["Hf", 0.1614, 0.1574, 0.853], ["O", 0.4648, 0.0144, 0.5465], ["Hf", 0.4323, 0.7215, 0.8983], ["Hf", 0.9468, 0.6776, 0.8837], ["Hf", 0.4244, 0.2253, 0.1915], ["O", 0.0907, 0.0721, 0.0115], ["Ca", 0.9111, 0.1672, 0.6709], ["O", 0.5188, 0.6848, 0.1853], ["O", 0.0148, 0.648, 0.046], ["O", 0.063, 0.5664, 0.7803], ["O", 0.5707, 0.6323, 0.4585], ["Ca", 0.4342, 0.0475, 0.7521], ["Hf", 0.855, 0.1349, 0.346], ["Hf", 0.1231, 0.6882, 0.1887], ["Hf", 0.4317, 0.8553, 0.1817], ["O", 0.9556, 0.2231, 0.8778], ["Hf", 0.7935, 0.8869, 0.5672], ["O", 0.8365, 0.3128, 0.3152], ["O", 0.265, 0.0089, 0.8584], ["Hf", 0.5897, 0.109, 0.4464], ["Hf", 0.174, 0.3391, 0.1238], ["Hf", 0.2469, 0.4912, 0.4209], ["Hf", 0.1314, 0.2227, 0.4342], ["O", 0.4485, 0.5669, 0.9867], ["O", 0.0343, 0.8048, 0.3071], ["O", 0.6878, 0.1328, 0.2902], ["O", 0.3353, 0.2222, 0.7774], ["O", 0.9594, 0.6291, 0.4776], ["O", 0.2615, 0.1666, 0.5328], ["O", 0.3013, 0.7192, 0.172], ["O", 0.8076, 0.7471, 0.9504], ["O", 0.9705, 0.5683, 0.2451], ["O", 0.1504, 0.0594, 0.3626], ["Hf", 0.6415, 0.0509, 0.0204], ["Ca", 0.5314, 0.4302, 0.4395], ["O", 0.2246, 0.613, 0.555], ["O", 0.3106, 0.9665, 0.2442], ["Hf", 0.2263, 0.635, 0.7286], ["O", 0.7607, 0.1949, 0.0716], ["O", 0.0483, 0.8363, 0.8765], ["O", 0.1164, 0.2934, 0.7342], ["O", 0.5185, 0.1732, 0.0651], ["O", 0.2673, 0.8575, 0.4749], ["O", 0.1337, 0.3811, 0.5267], ["O", 0.974, 0.8741, 0.539], ["O", 0.8906, 0.3731, 0.6733], ["O", 0.1391, 0.7836, 0.6647], ["O", 0.1785, 0.3423, 0.3124], ["O", 0.3861, 0.8592, 0.0029], ["O", 0.9602, 0.0872, 0.2112], ["O", 0.6129, 0.2601, 0.5111], ["O", 0.7514, 0.6687, 0.2351], ["O", 0.6015, 0.0076, 0.8601], ["O", 0.8436, 0.9837, 0.7151], ["Hf", 0.9896, 0.3976, 0.8034], ["Hf", 0.6186, 0.73, 0.3322], ["O", 0.9628, 0.1993, 0.4744], ["O", 0.3647, 0.4112, 0.528], ["O", 0.4424, 0.1397, 0.3461], ["O", 0.361, 0.3729, 0.1126], ["Hf", 0.2059, 0.8712, 0.9518], ["O", 0.5059, 0.8654, 0.3492], ["Hf", 0.0127, 0.8947, 0.7125], ["Hf", 0.7068, 0.3048, 0.1976], ["Hf", 0.3215, 0.0179, 0.4256], ["Ca", 0.6692, 0.649, 0.0533], ["O", 0.3858, 0.5087, 0.3184], ["O", 0.7527, 0.4561, 0.113], ["O", 0.9959, 0.327, 0.1002], ["O", 0.7652, 0.8039, 0.414], ["Ca", 0.3745, 0.3803, 0.9117], ["O", 0.1737, 0.6373, 0.3516], ["O", 0.8098, 0.999, 0.9658], ["Hf", 0.1206, 0.751, 0.4872], ["Hf", 0.7335, 0.8645, 0.8299], ["O", 0.3926, 0.7265, 0.7301]]}, "run_times": ["r²SCAN and HSE06 on the channel's crystal in our DFT code (8 atoms): 8 s on 16 vCPUs (Intel Xeon).", "melt, quench and vibrations of the glass with PET-MAD, 6 runs (98 atoms): 2,226 to 2,984 s each on 4 vCPUs (AMD EPYC).", "r²SCAN relaxation of the glass in our DFT code, 6 runs (98 atoms): 132 to 1,008 s each on 16 vCPUs (AMD EPYC, Intel Xeon).", "levels of the glass in our DFT code, once with HSE06 and twice with dielectric-dependent PBE0, 6 runs (98 atoms): 414 to 530 s each on 16 vCPUs (AMD EPYC).", "melt and quench of the insulator on the channel with PET-MAD, 10 runs (278 atoms): 1,299 to 1,849 s each on 16 vCPUs (AMD EPYC).", "r²SCAN relaxation of the stack in our DFT code, 10 runs (374 atoms): 225 to 592 s each on 16 vCPUs (AMD EPYC, Intel Xeon)."]}